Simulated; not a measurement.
{"series": "Atoms on a site of Mo, beside O on a site of Se, in monolayer MoSe₂", "what_changes": "what is put in", "about": "These values are gathered from the members' own records, and the series may have further members that aren't given here. A pair of members is compared in the methods that have both. The methods disagree on it if two put it in opposite orders, each by more than any stated margin, and it's otherwise too close to tell if one is within that margin. Signs are counted likewise. A percentage is null where the mean size is within the margin. Agreement between methods doesn't show that they're right.", "quantities": [{"quantity": "the neutral defect's formation energy, with every element from its own phase, in eV", "methods_and_checks": ["Plane-wave DFT, of single defects or pairs in free-standing monolayers, in cells of 72 to 252 sites at Γ, with no spin–orbit coupling. Each charge's lowest shape and spin was searched for, and charged cells are corrected to a lone defect. HSE06, r²SCAN+rVV10 and rev-vdW-DF2 are relaxed on their own lattices. The screened hybrid, whose exact exchange follows the sheet's screening, is a single point on HSE06's structure. X_Y is X on a site of Y, v a vacancy, ad an adatom and i an interstitial. The levels missed their lab check, by about 15% of the gap against 12 that were measured on substrates, and ordered those no better than chance. HSE06's type of doping was right in 24 of 26 cases. No formation energy was checked against a measurement."], "members": [{"member": "v_Mo–O_Se", "note": "At the charge 0, r²SCAN+rVV10 has another shape or spin than HSE06, and rev-vdW-DF2 starts from that.", "HSE06": 5.12, "r²SCAN+rVV10": 4.24, "rev-vdW-DF2": 3.81}, {"member": "Al_Mo–O_Se", "HSE06": 1.21, "r²SCAN+rVV10": 0.67, "rev-vdW-DF2": 0.7}, {"member": "Si_Mo–O_Se", "HSE06": 2.25, "r²SCAN+rVV10": 1.74, "rev-vdW-DF2": 1.68}, {"member": "Sc_Mo–O_Se", "HSE06": -1.72, "r²SCAN+rVV10": -2.37, "rev-vdW-DF2": -2.22}, {"member": "Ti_Mo–O_Se", "HSE06": -1.89, "r²SCAN+rVV10": -2.41, "rev-vdW-DF2": -2.34}, {"member": "V_Mo–O_Se", "note": "Its reservoir is a metal that HSE06 suits poorly.", "HSE06": -1.22, "r²SCAN+rVV10": -1.62, "rev-vdW-DF2": -1.62}, {"member": "Cr_Mo–O_Se", "note": "Its reservoir is a metal that HSE06 suits poorly.", "HSE06": 0.34, "r²SCAN+rVV10": -0.52, "rev-vdW-DF2": -0.86}, {"member": "Mn_Mo–O_Se", "note": "Its reservoir is a metal that HSE06 suits poorly.", "HSE06": 0.99, "r²SCAN+rVV10": 0.13, "rev-vdW-DF2": 0.02}, {"member": "Fe_Mo–O_Se", "note": "Its reservoir is a metal that HSE06 suits poorly.", "HSE06": 1.78, "r²SCAN+rVV10": 1.37, "rev-vdW-DF2": 1.08}, {"member": "Co_Mo–O_Se", "note": "Its reservoir is a metal that HSE06 suits poorly. At the charge 0, r²SCAN+rVV10 has another shape or spin than HSE06, and rev-vdW-DF2 starts from that.", "HSE06": 2.39, "r²SCAN+rVV10": 1.85, "rev-vdW-DF2": 1.47}, {"member": "Ni_Mo–O_Se", "note": "Its reservoir is a metal that HSE06 suits poorly.", "HSE06": 2.65, "r²SCAN+rVV10": 2.03, "rev-vdW-DF2": 1.84}, {"member": "Cu_Mo–O_Se", "HSE06": 3.95, "r²SCAN+rVV10": 3.22, "rev-vdW-DF2": 3.04}, {"member": "Zn_Mo–O_Se", "note": "At the charge 0, r²SCAN+rVV10 has another shape or spin than HSE06, and rev-vdW-DF2 starts from that.", "HSE06": 3.31, "r²SCAN+rVV10": 2.63, "rev-vdW-DF2": 2.57}, {"member": "Y_Mo–O_Se", "HSE06": -1.48, "r²SCAN+rVV10": -2.2, "rev-vdW-DF2": -2.02}, {"member": "Zr_Mo–O_Se", "HSE06": -2.35, "r²SCAN+rVV10": -2.88, "rev-vdW-DF2": -2.74}, {"member": "Nb_Mo–O_Se", "HSE06": -2.0, "r²SCAN+rVV10": -2.36, "rev-vdW-DF2": -2.26}, {"member": "Ru_Mo–O_Se", "note": "Its reservoir is a metal that HSE06 suits poorly.", "HSE06": 1.12, "r²SCAN+rVV10": 0.97, "rev-vdW-DF2": 0.82}, {"member": "Pd_Mo–O_Se", "note": "Its reservoir is a metal that HSE06 suits poorly. At the charge 0, r²SCAN+rVV10 has another shape or spin than HSE06, and rev-vdW-DF2 starts from that.", "HSE06": 2.62, "r²SCAN+rVV10": 2.16, "rev-vdW-DF2": 1.94}, {"member": "Sn_Mo–O_Se", "HSE06": 3.22, "r²SCAN+rVV10": 2.51, "rev-vdW-DF2": 2.47}, {"member": "Sb_Mo–O_Se", "HSE06": 3.68, "r²SCAN+rVV10": 2.97, "rev-vdW-DF2": 2.74}, {"member": "Hf_Mo–O_Se", "HSE06": -2.19, "r²SCAN+rVV10": -2.73, "rev-vdW-DF2": -2.57}, {"member": "Ta_Mo–O_Se", "HSE06": -1.94, "r²SCAN+rVV10": -2.26, "rev-vdW-DF2": -2.17}, {"member": "W_Mo–O_Se", "HSE06": -0.9, "r²SCAN+rVV10": -1.23, "rev-vdW-DF2": -1.37}, {"member": "Re_Mo–O_Se", "note": "Its reservoir is a metal that HSE06 suits poorly.", "HSE06": 0.68, "r²SCAN+rVV10": 0.41, "rev-vdW-DF2": 0.3}, {"member": "Pt_Mo–O_Se", "note": "Its reservoir is a metal that HSE06 suits poorly. At the charge 0, r²SCAN+rVV10 has another shape or spin than HSE06, and rev-vdW-DF2 starts from that.", "HSE06": 2.47, "r²SCAN+rVV10": 2.12, "rev-vdW-DF2": 2.03}], "agreement": {"margin": 0.1, "all methods": {"on_each_member's_sign": {"agree": 23, "disagree": 1, "too_close_to_tell": 1}, "on_each_pair's_order": {"agree": 285, "disagree": 4, "too_close_to_tell": 11}}, "r²SCAN+rVV10 against HSE06": {"on_each_member's_sign": {"agree": 24, "disagree": 1}, "on_each_pair's_order": {"agree": 286, "disagree": 2, "too_close_to_tell": 12}, "mean_difference": -0.546, "mean_absolute_difference_as_percent_of_the_mean_size": 25.5, "mean_absolute_difference_in_changes_between_members_as_percent_of_their_mean_size": 8.6}, "rev-vdW-DF2 against HSE06": {"on_each_member's_sign": {"agree": 23, "disagree": 1, "too_close_to_tell": 1}, "on_each_pair's_order": {"agree": 287, "disagree": 3, "too_close_to_tell": 10}, "mean_difference": -0.63, "mean_absolute_difference_as_percent_of_the_mean_size": 29.5, "mean_absolute_difference_in_changes_between_members_as_percent_of_their_mean_size": 12.4}}}, {"quantity": "the (+1/0) level, in eV above the middle of each method's own gap", "methods_and_checks": ["Plane-wave DFT, of single defects or pairs in free-standing monolayers, in cells of 72 to 252 sites at Γ, with no spin–orbit coupling. Each charge's lowest shape and spin was searched for, and charged cells are corrected to a lone defect. HSE06, r²SCAN+rVV10 and rev-vdW-DF2 are relaxed on their own lattices. The screened hybrid, whose exact exchange follows the sheet's screening, is a single point on HSE06's structure. X_Y is X on a site of Y, v a vacancy, ad an adatom and i an interstitial. The levels missed their lab check, by about 15% of the gap against 12 that were measured on substrates, and ordered those no better than chance. HSE06's type of doping was right in 24 of 26 cases. No formation energy was checked against a measurement."], "members": [{"member": "v_Mo–O_Se", "note": "HSE06's gap is 1.98 eV. At the charge 0, r²SCAN+rVV10 has another shape or spin than HSE06, and rev-vdW-DF2 starts from that.", "HSE06": -0.84, "screened hybrid": -0.8, "r²SCAN+rVV10": -0.8, "rev-vdW-DF2": -0.74}, {"member": "Al_Mo–O_Se", "note": "HSE06's gap is 1.98 eV. At the charge +1, r²SCAN+rVV10 has another shape or spin than HSE06, and rev-vdW-DF2 starts from that.", "HSE06": -1.0, "screened hybrid": -0.95, "r²SCAN+rVV10": -0.91, "rev-vdW-DF2": -0.83}, {"member": "Si_Mo–O_Se", "note": "HSE06's gap is 1.98 eV.", "HSE06": -0.92, "screened hybrid": -0.89, "r²SCAN+rVV10": -0.88, "rev-vdW-DF2": -0.91}, {"member": "Sc_Mo–O_Se", "note": "HSE06's gap is 1.98 eV. At the charge +1, r²SCAN+rVV10 has another shape or spin than HSE06, and rev-vdW-DF2 starts from that.", "HSE06": -1.06, "screened hybrid": -1.03, "r²SCAN+rVV10": -0.96, "rev-vdW-DF2": -0.93}, {"member": "Ti_Mo–O_Se", "note": "HSE06's gap is 1.98 eV.", "HSE06": -1.05, "screened hybrid": -1.02, "r²SCAN+rVV10": -0.98}, {"member": "V_Mo–O_Se", "note": "HSE06's gap is 1.98 eV. At the charge +1, r²SCAN+rVV10 has another shape or spin than HSE06, and rev-vdW-DF2 starts from that.", "HSE06": -1.14, "screened hybrid": -1.11, "r²SCAN+rVV10": -1.08, "rev-vdW-DF2": -1.02}, {"member": "Cr_Mo–O_Se", "note": "HSE06's gap is 1.98 eV.", "HSE06": -1.12, "screened hybrid": -1.09, "r²SCAN+rVV10": -1.03}, {"member": "Mn_Mo–O_Se", "note": "HSE06's gap is 1.98 eV.", "HSE06": -0.72, "screened hybrid": -0.55, "r²SCAN+rVV10": -0.57, "rev-vdW-DF2": -0.47}, {"member": "Fe_Mo–O_Se", "note": "HSE06's gap is 1.98 eV.", "HSE06": -0.79, "screened hybrid": -0.63, "r²SCAN+rVV10": -0.62, "rev-vdW-DF2": -0.32}, {"member": "Co_Mo–O_Se", "note": "HSE06's gap is 1.98 eV. At the charge +1, r²SCAN+rVV10 has another shape or spin than HSE06, and rev-vdW-DF2 starts from that. At the charge 0, r²SCAN+rVV10 has another shape or spin than HSE06, and rev-vdW-DF2 starts from that.", "HSE06": -0.73, "screened hybrid": -0.63, "r²SCAN+rVV10": -0.58, "rev-vdW-DF2": -0.51}, {"member": "Ni_Mo–O_Se", "note": "HSE06's gap is 1.98 eV.", "HSE06": -0.7, "screened hybrid": -0.66, "r²SCAN+rVV10": -0.63, "rev-vdW-DF2": -0.62}, {"member": "Cu_Mo–O_Se", "note": "HSE06's gap is 1.98 eV.", "HSE06": -0.72, "screened hybrid": -0.68, "r²SCAN+rVV10": -0.67, "rev-vdW-DF2": -0.65}, {"member": "Zn_Mo–O_Se", "note": "HSE06's gap is 1.98 eV. At the charge 0, r²SCAN+rVV10 has another shape or spin than HSE06, and rev-vdW-DF2 starts from that.", "HSE06": -0.81, "screened hybrid": -0.75, "r²SCAN+rVV10": -0.75, "rev-vdW-DF2": -0.67}, {"member": "Y_Mo–O_Se", "note": "HSE06's gap is 1.98 eV.", "HSE06": -1.05, "screened hybrid": -1.02, "r²SCAN+rVV10": -0.96, "rev-vdW-DF2": -0.92}, {"member": "Zr_Mo–O_Se", "note": "HSE06's gap is 1.98 eV.", "HSE06": -1.06, "screened hybrid": -1.02, "r²SCAN+rVV10": -0.98}, {"member": "Nb_Mo–O_Se", "note": "HSE06's gap is 1.98 eV. At the charge +1 the carrier is lower when spread over the cell in HSE06, where a higher state that holds it is counted.", "HSE06": -1.28, "screened hybrid": -1.22, "r²SCAN+rVV10": -1.08, "rev-vdW-DF2": -1.02}, {"member": "Ru_Mo–O_Se", "note": "HSE06's gap is 1.98 eV.", "HSE06": -0.39, "screened hybrid": -0.29, "r²SCAN+rVV10": -0.29, "rev-vdW-DF2": -0.35}, {"member": "Pd_Mo–O_Se", "note": "HSE06's gap is 1.98 eV. At the charge 0, r²SCAN+rVV10 has another shape or spin than HSE06, and rev-vdW-DF2 starts from that.", "HSE06": -0.57, "screened hybrid": -0.53, "r²SCAN+rVV10": -0.53, "rev-vdW-DF2": -0.55}, {"member": "Sn_Mo–O_Se", "note": "HSE06's gap is 1.98 eV.", "HSE06": -0.73, "screened hybrid": -0.69, "r²SCAN+rVV10": -0.7, "rev-vdW-DF2": -0.77}, {"member": "Sb_Mo–O_Se", "note": "HSE06's gap is 1.98 eV.", "HSE06": -0.82, "screened hybrid": -0.8, "r²SCAN+rVV10": -0.8, "rev-vdW-DF2": -0.83}, {"member": "Hf_Mo–O_Se", "note": "HSE06's gap is 1.98 eV.", "HSE06": -1.04, "screened hybrid": -1.01, "r²SCAN+rVV10": -0.97}, {"member": "Ta_Mo–O_Se", "note": "HSE06's gap is 1.98 eV. At the charge +1 the carrier is lower when spread over the cell in HSE06 and r²SCAN+rVV10, where a higher state that holds it is counted.", "HSE06": -1.28, "screened hybrid": -1.22, "r²SCAN+rVV10": -1.1, "rev-vdW-DF2": -1.02}, {"member": "W_Mo–O_Se", "note": "No such level was found in or near the gap."}, {"member": "Re_Mo–O_Se", "note": "HSE06's gap is 1.98 eV.", "HSE06": 0.14, "screened hybrid": 0.2, "r²SCAN+rVV10": 0.17, "rev-vdW-DF2": 0.2}, {"member": "Pt_Mo–O_Se", "note": "HSE06's gap is 1.98 eV. At the charge 0, r²SCAN+rVV10 has another shape or spin than HSE06, and rev-vdW-DF2 starts from that.", "HSE06": -0.52, "screened hybrid": -0.49, "r²SCAN+rVV10": -0.46, "rev-vdW-DF2": -0.39}], "agreement": {"margin": 0.1, "all methods": {"on_each_member's_sign": {"agree": 24, "disagree": 0}, "on_each_pair's_order": {"agree": 184, "disagree": 1, "too_close_to_tell": 91}}, "screened hybrid against HSE06": {"on_each_member's_sign": {"agree": 24, "disagree": 0}, "on_each_pair's_order": {"agree": 211, "disagree": 0, "too_close_to_tell": 65}, "mean_difference": 0.055, "mean_absolute_difference_as_percent_of_the_mean_size": 6.4, "mean_absolute_difference_in_changes_between_members_as_percent_of_their_mean_size": 11.1}, "r²SCAN+rVV10 against HSE06": {"on_each_member's_sign": {"agree": 24, "disagree": 0}, "on_each_pair's_order": {"agree": 200, "disagree": 0, "too_close_to_tell": 76}, "mean_difference": 0.085, "mean_absolute_difference_as_percent_of_the_mean_size": 10.0, "mean_absolute_difference_in_changes_between_members_as_percent_of_their_mean_size": 16.7}, "rev-vdW-DF2 against HSE06": {"on_each_member's_sign": {"agree": 20, "disagree": 0}, "on_each_pair's_order": {"agree": 126, "disagree": 1, "too_close_to_tell": 63}, "mean_difference": 0.131, "mean_absolute_difference_as_percent_of_the_mean_size": 16.7, "mean_absolute_difference_in_changes_between_members_as_percent_of_their_mean_size": 37.4}}}, {"quantity": "the (0/-1) level, in eV above the middle of each method's own gap", "methods_and_checks": ["Plane-wave DFT, of single defects or pairs in free-standing monolayers, in cells of 72 to 252 sites at Γ, with no spin–orbit coupling. Each charge's lowest shape and spin was searched for, and charged cells are corrected to a lone defect. HSE06, r²SCAN+rVV10 and rev-vdW-DF2 are relaxed on their own lattices. The screened hybrid, whose exact exchange follows the sheet's screening, is a single point on HSE06's structure. X_Y is X on a site of Y, v a vacancy, ad an adatom and i an interstitial. The levels missed their lab check, by about 15% of the gap against 12 that were measured on substrates, and ordered those no better than chance. HSE06's type of doping was right in 24 of 26 cases. No formation energy was checked against a measurement."], "members": [{"member": "v_Mo–O_Se", "note": "HSE06's gap is 1.98 eV. At the charge 0, r²SCAN+rVV10 has another shape or spin than HSE06, and rev-vdW-DF2 starts from that.", "HSE06": 0.0, "screened hybrid": 0.03, "r²SCAN+rVV10": 0.06, "rev-vdW-DF2": 0.03}, {"member": "Al_Mo–O_Se", "note": "HSE06's gap is 1.98 eV.", "HSE06": 0.04, "screened hybrid": 0.06, "r²SCAN+rVV10": 0.06, "rev-vdW-DF2": 0.0}, {"member": "Si_Mo–O_Se", "note": "HSE06's gap is 1.98 eV.", "HSE06": 0.0, "screened hybrid": 0.05, "r²SCAN+rVV10": 0.05, "rev-vdW-DF2": -0.04}, {"member": "Sc_Mo–O_Se", "note": "HSE06's gap is 1.98 eV.", "HSE06": -0.09, "screened hybrid": -0.08, "r²SCAN+rVV10": -0.09, "rev-vdW-DF2": -0.18}, {"member": "Ti_Mo–O_Se", "note": "HSE06's gap is 1.98 eV.", "HSE06": -0.22, "screened hybrid": -0.2, "r²SCAN+rVV10": -0.17, "rev-vdW-DF2": -0.16}, {"member": "V_Mo–O_Se", "note": "HSE06's gap is 1.98 eV.", "HSE06": -0.21, "screened hybrid": -0.21, "r²SCAN+rVV10": -0.18, "rev-vdW-DF2": -0.24}, {"member": "Cr_Mo–O_Se", "note": "HSE06's gap is 1.98 eV.", "HSE06": 0.33, "screened hybrid": 0.4, "r²SCAN+rVV10": 0.42, "rev-vdW-DF2": 0.64}, {"member": "Mn_Mo–O_Se", "note": "HSE06's gap is 1.98 eV.", "HSE06": 0.25, "screened hybrid": 0.33, "r²SCAN+rVV10": 0.4, "rev-vdW-DF2": 0.5}, {"member": "Fe_Mo–O_Se", "note": "HSE06's gap is 1.98 eV.", "HSE06": 0.14, "screened hybrid": 0.18, "r²SCAN+rVV10": 0.3, "rev-vdW-DF2": 0.35}, {"member": "Co_Mo–O_Se", "note": "HSE06's gap is 1.98 eV. At the charge 0, r²SCAN+rVV10 has another shape or spin than HSE06, and rev-vdW-DF2 starts from that. At the charge -1, r²SCAN+rVV10 has another shape or spin than HSE06, and rev-vdW-DF2 starts from that.", "HSE06": 0.16, "screened hybrid": 0.24, "r²SCAN+rVV10": 0.33, "rev-vdW-DF2": 0.39}, {"member": "Ni_Mo–O_Se", "note": "HSE06's gap is 1.98 eV. At the charge -1, r²SCAN+rVV10 has another shape or spin than HSE06, and rev-vdW-DF2 starts from that.", "HSE06": 0.21, "screened hybrid": 0.33, "r²SCAN+rVV10": 0.32, "rev-vdW-DF2": 0.3}, {"member": "Cu_Mo–O_Se", "note": "HSE06's gap is 1.98 eV.", "HSE06": 0.05, "screened hybrid": 0.1, "r²SCAN+rVV10": 0.13, "rev-vdW-DF2": 0.24}, {"member": "Zn_Mo–O_Se", "note": "HSE06's gap is 1.98 eV. At the charge 0, r²SCAN+rVV10 has another shape or spin than HSE06, and rev-vdW-DF2 starts from that.", "HSE06": 0.0, "screened hybrid": 0.02, "r²SCAN+rVV10": 0.07, "rev-vdW-DF2": 0.12}, {"member": "Y_Mo–O_Se", "note": "HSE06's gap is 1.98 eV.", "HSE06": -0.08, "screened hybrid": -0.07, "r²SCAN+rVV10": -0.08, "rev-vdW-DF2": -0.19}, {"member": "Zr_Mo–O_Se", "note": "HSE06's gap is 1.98 eV.", "HSE06": -0.25, "screened hybrid": -0.23, "r²SCAN+rVV10": -0.19, "rev-vdW-DF2": -0.19}, {"member": "Nb_Mo–O_Se", "note": "HSE06's gap is 1.98 eV.", "HSE06": -0.33, "screened hybrid": -0.3, "r²SCAN+rVV10": -0.26, "rev-vdW-DF2": -0.31}, {"member": "Ru_Mo–O_Se", "note": "HSE06's gap is 1.98 eV.", "HSE06": 0.75, "screened hybrid": 0.79, "r²SCAN+rVV10": 0.77, "rev-vdW-DF2": 0.78}, {"member": "Pd_Mo–O_Se", "note": "HSE06's gap is 1.98 eV. At the charge 0, r²SCAN+rVV10 has another shape or spin than HSE06, and rev-vdW-DF2 starts from that.", "HSE06": 0.32, "screened hybrid": 0.38, "r²SCAN+rVV10": 0.38, "rev-vdW-DF2": 0.38}, {"member": "Sn_Mo–O_Se", "note": "HSE06's gap is 1.98 eV.", "HSE06": 0.08, "screened hybrid": 0.1, "r²SCAN+rVV10": 0.09, "rev-vdW-DF2": 0.02}, {"member": "Sb_Mo–O_Se", "note": "HSE06's gap is 1.98 eV.", "HSE06": 0.01, "screened hybrid": 0.04, "r²SCAN+rVV10": 0.04, "rev-vdW-DF2": -0.02}, {"member": "Hf_Mo–O_Se", "note": "HSE06's gap is 1.98 eV.", "HSE06": -0.23, "screened hybrid": -0.21, "r²SCAN+rVV10": -0.18, "rev-vdW-DF2": -0.19}, {"member": "Ta_Mo–O_Se", "note": "HSE06's gap is 1.98 eV.", "HSE06": -0.31, "screened hybrid": -0.28, "r²SCAN+rVV10": -0.24, "rev-vdW-DF2": -0.29}, {"member": "W_Mo–O_Se", "note": "No such level was found in or near the gap."}, {"member": "Re_Mo–O_Se", "note": "HSE06's gap is 1.98 eV. In the screened hybrid the perfect sheet's own level for trapped electrons is deeper than this one or within 0.2 eV of it, so in this step the defect holds them little better, if at all.", "HSE06": 1.05, "screened hybrid": 1.09, "r²SCAN+rVV10": 0.99, "rev-vdW-DF2": 0.89}, {"member": "Pt_Mo–O_Se", "note": "HSE06's gap is 1.98 eV. At the charge 0, r²SCAN+rVV10 has another shape or spin than HSE06, and rev-vdW-DF2 starts from that.", "HSE06": 0.34, "screened hybrid": 0.41, "r²SCAN+rVV10": 0.37, "rev-vdW-DF2": 0.28}], "agreement": {"margin": 0.1, "all methods": {"on_each_member's_sign": {"agree": 15, "disagree": 0, "too_close_to_tell": 9}, "on_each_pair's_order": {"agree": 196, "disagree": 1, "too_close_to_tell": 79}}, "screened hybrid against HSE06": {"on_each_member's_sign": {"agree": 15, "disagree": 0, "too_close_to_tell": 9}, "on_each_pair's_order": {"agree": 213, "disagree": 0, "too_close_to_tell": 63}, "mean_difference": 0.04, "mean_absolute_difference_as_percent_of_the_mean_size": 17.6, "mean_absolute_difference_in_changes_between_members_as_percent_of_their_mean_size": 8.9}, "r²SCAN+rVV10 against HSE06": {"on_each_member's_sign": {"agree": 15, "disagree": 0, "too_close_to_tell": 9}, "on_each_pair's_order": {"agree": 200, "disagree": 0, "too_close_to_tell": 76}, "mean_difference": 0.0575, "mean_absolute_difference_as_percent_of_the_mean_size": 27.5, "mean_absolute_difference_in_changes_between_members_as_percent_of_their_mean_size": 16.9}, "rev-vdW-DF2 against HSE06": {"on_each_member's_sign": {"agree": 15, "disagree": 0, "too_close_to_tell": 9}, "on_each_pair's_order": {"agree": 200, "disagree": 1, "too_close_to_tell": 75}, "mean_difference": 0.0458, "mean_absolute_difference_as_percent_of_the_mean_size": 42.9, "mean_absolute_difference_in_changes_between_members_as_percent_of_their_mean_size": 39.7}}}]}